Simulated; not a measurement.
{"formula": "Cs2HfI6", "space_group": "Fm-3m", "property": "lattice thermal conductivity", "of": {"temperature_K": 300}, "method": {"name": "the phonons' Boltzmann equation with three-phonon, four-phonon and isotope scattering, and wave-like tunnelling between branches, on forces from r²SCAN+rVV10", "program": "The DFT code, phono3py 4.13 and FourPhonon 1.3, with our own scripts for the force constants", "known_error": "In our tests near 300 K, some in PBEsol, crystals that were too anharmonic for this method or had imaginary modes came out at 0.3 to 4 times the measured value."}, "notes": ["Wavevectors q are in the reciprocal axes of the conventional cell.", "The values leave out spin–orbit coupling.", "The remaining notes are on the crystal's structure and ground state.", "The gap of a halide in r²SCAN+rVV10 is typically 25 to 35% too narrow, by our tests.", "With spin–orbit coupling a gap in r²SCAN+rVV10 is usually too narrow, so it needn't be nearer the real one than the gap without."], "caution": "Some of these results are doubtful; see the notes after them.", "structure": {"cell": {"a": 11.579}, "sites": [["Cs", "8c", 0.25, 0.25, 0.25], ["Hf", "4a", 0, 0, 0], ["I", "24e", 0.2456, 0, 0]], "relaxed_in": "r²SCAN+rVV10", "starting_structure": "a measured one from the Crystallography Open Database"}, "values": {"conductivity_W_per_m_K": null}, "ground_state": {"method": "r²SCAN+rVV10", "program": "dft", "energy_above_hull_meV_per_atom": 0, "magnetic_order": "none"}, "notes_on_the_results": {"notes": ["The conductivity isn't settled, since at 300 K the calculated widths of its phonons are on average 9.9% of their frequencies, and we trust this perturbation theory only up to 8%. Without four-phonon scattering, whose calculated rates are unsure once they are so high, the mean width would be 6.5%. The fitted force constants give no imaginary phonon.", "The solution itself came to 0.26 W/(m K), as a mean over directions. That and the figures below may be far off, and count as no values. In our tests, crystals that were too anharmonic mostly came out at 0.4 to 0.9 times their measured conductivities, but CuI at 4 times. The force constants were fitted to the forces in 56 randomly displaced supercells, with Born charges found by perturbation theory with r²SCAN.", "The heat capacity is 0.95 MJ/(m³ K). In displacements as large as classical thermal motion's, the cubic forces are 23% of the harmonic ones. The strongest bonds set that figure, which says little of a loosely held atom. Over all the modes, most of which carry little heat, the phonons' widths are on average 9.9% of their frequencies, and would be 6.5% without four-phonon scattering. Four-phonon collisions make 25% of the scattering of those that carry the heat.", "Half of the heat is carried by phonons below 22 cm⁻¹, and nine tenths below 119, in a spectrum that reaches 174 and whose widest gap runs from 85 to 111. Half is carried by free paths of over 4.1 nm, in modes that hold 2.1% of the heat capacity. Half is carried by phonons that are faster than 1.1 km/s, and half by those that live longer than 3.3 ps. These medians follow whichever modes still carry the heat, so more scattering can raise them.", "By frequency, in steps of 20 cm⁻¹ from zero, the shares of the heat are 46, 35, 5, 2, 1, 2, 1 and 5%, with 5% above 160. By branch, counted from the lowest at each wavevector, the first 6 carry 21, 22, 19, 6, 3 and 10%, and the other 21 together 19%.", "These are the 8 modes with the largest shares of the heat on this mesh of 1,331 wavevectors, each with its number of equivalent wavevectors, its frequency, speed and lifetime, and their joint share: branch 3 at q = (1/11, 1/11, 1/11), ×8, 10 cm⁻¹, 2.3 km/s, 16 ps, 5.1%; branch 3 at q = (2/11, 0, 0), ×6, 10 cm⁻¹, 1.9 km/s, 24 ps, 4.0%; branch 1 at q = (1/11, 1/11, 1/11), ×8, 5 cm⁻¹, 1.1 km/s, 36 ps, 2.5%; branch 2 at q = (1/11, 1/11, 1/11), ×8, 5 cm⁻¹, 1.1 km/s, 36 ps, 2.5%; branch 1 at q = (3/11, 1/11, 1/11), ×24, 10 cm⁻¹, 1.3 km/s, 11 ps, 2.5%; branch 3 at q = (3/11, 1/11, 1/11), ×24, 18 cm⁻¹, 2.0 km/s, 4.0 ps, 2.2%; branch 4 at q = (4/11, 2/11, 0), ×24, 24 cm⁻¹, 1.8 km/s, 4.7 ps, 1.7%; branch 1 at q = (2/11, 0, 0), ×6, 7 cm⁻¹, 1.4 km/s, 22 ps, 1.7%. The modes nearest Γ also stand for the longer waves that the mesh misses, so their shares, and those of the lowest frequencies, depend on the mesh. The four-phonon rates are sampled at random, so the lifetime and share of a mode that is scattered mostly that way can be far off.", "It would be 33% higher without four-phonon scattering, the same with one isotope of each element, and 1% lower by relaxation times, which treat every collision as resisting the flow. Tunnelling between modes gives 28% of it, or 0.07 W/(m K), which is left out of the shares of the heat above. Our own correction for the longest sound waves, which phono3py's mesh samples poorly, gives 6% of the conductivity. In grains of 100 nm, whose walls scatter every phonon, it is 0.24 W/(m K), or 92% as much. That includes 0.07 W/(m K) of tunnelling, which was calculated again with the walls' scattering added to the modes' widths. Of the heat in those grains, tunnelling aside, half is carried below 23 cm⁻¹ and nine tenths below 143, and the lowest three branches carry 59%. Tunnelling isn't calculated again for the mean values without four-phonon scattering and with one isotope of each element, but is held at 0.07 W/(m K).", "By the fitted force constants, the lowest optical mode at Γ is 17 cm⁻¹, with 100% of its kinetic energy on I; and the lowest mode of the waves that double the cell, at L, is 19 cm⁻¹, moving the atoms mostly across the wavevector, with 65% of its kinetic energy on I, 20% on Hf and 15% on Cs. Under 40 cm⁻¹ the fit can be off by tens of cm⁻¹, and can hide a weak instability. A mode can be low because its atoms are heavy, so these shares needn't show which atom is held most loosely.", "At 300 K its phonons are strongly damped. Heat then also shifts their frequencies, which is left out, and can change the value by a third or more.", "A separate calculation of its harmonic spectrum, by frozen waves, found no imaginary mode at its own wavevectors."]}, "run_times": {"this_property": ["Drawing of randomly displaced supercells: 1 s on 4 vCPUs (AMD EPYC).", "r²SCAN+rVV10 single point, 40 runs: from 11 s (45 atoms, 2 k-points) to 26 s (45 atoms, 2×2×2 k-mesh) on 16 vCPUs, summing to 9.5 min.", "r²SCAN+rVV10 single point, 20 runs: from 19 s (27 atoms, 4 k-points) to 29 s (36 atoms, 2 k-points) on 4 vCPUs (AMD EPYC), summing to 8.2 min.", "r²SCAN DFPT permittivity and Born charges with their ground state (9 atoms, 4×4×4 k-mesh, further k-points of its own for the field's response): 12 s on 16 vCPUs (AMD EPYC).", "phono3py and FourPhonon, phonon Boltzmann transport with three-phonon scattering and randomly sampled four-phonon processes, after a fit of force constants to given forces (9 atoms, 1,331 three-phonon q-points): 75 s on 16 vCPUs (AMD EPYC).", "Together these used 3.5 vCPU-hours."]}}